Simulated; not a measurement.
{"property": "capture of carriers at a defect's level", "host": "zinc-blende GaAs", "formula": "GaAs", "space_group": "F-43m", "defect": "an interstitial W", "symbol": "W_i", "level": "(+3/+2)", "series": ["Capture at the levels of W_i in zinc-blende GaAs", "Capture at the (+3/+2) level of W_i in zinc-blende GaAs, alone and with a neighbouring defect", "Capture at the (+3/+2) level of interstitials in zinc-blende GaAs", "Capture at the (+3/+2) level of interstitial W, in several hosts"], "method": "Every value is calculated by DFT, and not measured, in our plane-wave PAW DFT code. Each is under its method's name: the screened hybrid HSE06; DD-r²SCAN, which is r²SCAN with a share of 1/ε∞ = 0.086 of unscreened exact exchange; the middle-range hybrid HISS; or plain r²SCAN, whose gap is too narrow. The cell has 216 sites, on r²SCAN's lattice, with one mean-value k-point and smooth cutoffs centred on 330 eV (HSE06 and HISS) and 360 eV (DD-r²SCAN and r²SCAN). The defect's runs and the band edges take large frozen cores for As. Each charge's start came from a search of many sites, shapes and spins in r²SCAN and HSE06. HSE06 relaxed those starts. To find two states that a downhill path joins, one charge's structure is then given the other charge and relaxed. Each method relaxed both states at those spins, and followed each along the line through the minima, with closed shells kept unpolarised. Lower electronic states were searched for at both minima's structures, and not at the other points. The points take a looser SCF tolerance than the default, which moved a test's energy by under 0.2 meV. Where the carrier leaves its orbital on the defect, the difference of the two curves is extended as a straight line. Levels have Kumagai and Oba's correction (Phys. Rev. B 89, 195205), and count from that method's own band edges. The ions beyond the cell are added, as a second vibration that a point charge displaces, to the relaxation energies, Huang–Rhys factors, light, barriers and cross-sections. Cross-sections follow Alkauskas, Yan and Van de Walle (Phys. Rev. B 90, 075202), on each method's anharmonic curves. All take HSE06's electron–phonon coupling with the bands within 26 meV of the edge, uncorrected for the cell's charge, and a point charge's Sommerfeld factor at HSE06's harmonic mean mass. That analysis is by our own code. There is no spin–orbit coupling, dispersion term, vibrational entropy or narrowing of the gap by vibrations.", "lab_check": {"result": "This kind missed most of the marks that were set before it was compared with measurements. Only its levels passed. The figures are HSE06's, mostly for Si, Ge and GaN, and no gate oxide or silicon nitride was checked.", "levels": "Passed in HSE06 and DD-r²SCAN, and missed in the other two. 55 of 57 were found, and missed by 0.13 eV on average (10% of the gap), and by up to 0.67. DD-r²SCAN's missed by 0.13, HISS's by 0.18 and r²SCAN's by 0.28. Differences within a host missed by 0.14 eV, which is 90% of their mean size, though those over 0.2 eV had the right sign in 93% of pairs. The only three in oxides (Ga₂O₃ and ZnO) were all about 0.4 eV too shallow (34 to 71% of their depth). HSE06's gaps of GaN and AlN are 8% too narrow, and the other hybrids' 5 to 16% too wide. Oxides' gaps may be further off.", "relaxation_energies": "Missed. 20 were too large by 0.17 eV on average (53% of the measured mean), as an offset and not a factor, and the other hybrids' were larger still. In GaN about 0.07 eV of that comes from how the measured ones are defined. Changes within a host were good to 28%, and those over 0.1 eV had the right sign in 96% of pairs. Ten phonon energies were 37% too low, largely as they leave out the ions beyond the cell.", "light": "Missed. All 16 energies were too low, by 0.45 eV on average (17%; DD-r²SCAN's missed by 12% and HISS's by 11%) and by up to 1.3 in ZnO, though changes over 0.2 eV within a host all had the right sign. Ten widths in GaN were within 11% on average, but their order was unreliable.", "cross_sections": "Missed badly. 30 of 44 got a value. The 16 that release under three times their relaxation energy were off by a median factor of 10, and by up to 10⁵. The other 14 were off by a median factor of about 6,000, and by up to 10¹⁰ or more, nearly all too low, as were all 7 at attractive centres.", "barriers": "Missed. The cross-sections' own had a value for only 11, which missed by 0.02 eV on average, or as much as their size. Of the 16 classical barriers on the curves, 8 were under 0.1 eV, and the rest were 0.12 to 2.3 eV. So a high barrier or a small cross-section here doesn't show that the real capture is slow."}, "known_error": "A random sample, of 69 levels of 25 defects, was repeated in HSE06 in a cell about twice as large, at one k-point. In gaps over 2 eV the levels moved by 0.3% of the gap on average, the relaxation energies by 1.5% of their mean and the barriers by 5% of theirs. In narrower gaps those were 1.3%, 7% and 27%, the last mostly in a few cases. Cross-sections typically moved under twofold, but at worst by over 10⁵ (in Ge). By the later, fuller set of those repeats, about one in nine distances between the minima, and one in seven Huang–Rhys factors, moved by 10% or more. Searching 26 crossings in all coordinates changed their barriers by about 20% of their mean, and lowered 5 by over 0.1 eV. In a small cell, VASP's HSE06 repeated 172 sums of the two relaxation energies to 0.3% of their mean in the wider gaps, and to 0.5% in the narrower. In one more it ended in another electronic state, and was 55% higher. A barrier that rests on an extended curve is rough. Searching 47 defects again, with three times the random moves, found a state that was over 0.1 eV lower at 5 of their 154 stable charges (3%), all in oxides.", "definitions": "Q is the mass-weighted distance along the straight line from the higher charge's minimum (x = 0) to the lower's (x = 1). A charge's relaxation energy is its energy at the other's structure above its own minimum. Its phonon energy is from the cell's curvature along Q about that minimum, and its Huang–Rhys factor counts the phonons in its relaxation. A barrier on the curves is the least classical energy at which the two states meet, with the carrier at its band's edge. Tunnelling or a crossing off the line can make a real activation energy far lower, and a repulsive centre's field adds to it. Marcus's is (released − λ)²/4λ, for the mean relaxation energy λ, where the two are within twofold. A capture is inverted if it releases more than the final charge's relaxation energy. Light's energies are vertical ones, between the level and that band's edge. They're given where they lie in the gap and both charges keep the carrier on the defect, and don't show that it glows. A width is at half height, for a Gaussian. It takes one vibration along the line for all those in the cell, and so is narrower than they would give wherever soft and stiff ones both take part. A cross-section is for direct capture by many phonons alone, into one final structure, and is the coefficient over √(3kT/m), with the density-of-states mass. It leaves out capture through excited or hydrogen-like states, other vibrations, Auger capture and light, so a real one can be far larger. The carrier is taken to be in its band, though many oxides trap holes by themselves. A host's atom between the sites, with an empty site beside it, has sometimes just swung aside by about 1 Å, with its bonds whole. A small v is a vacancy.", "notes_with_values_in_HSE06_unless_they_name_another_method": ["Some of these results are doubtful; see the notes after them."], "band_gap_eV": {"HSE06": 1.35, "DD-r²SCAN": 1.35, "HISS": 1.72, "r²SCAN": 0.96}, "level_above_valence_band_eV": {"HSE06": 0.02, "DD-r²SCAN": 0.02, "HISS": 0.15, "r²SCAN": -0.15}, "distance_between_the_minima_u½Å": {"HSE06": 2.37, "DD-r²SCAN": 2.31, "HISS": 2.3, "r²SCAN": 2.33}, "longest_move_of_an_atom_Å": {"HSE06": 0.11, "DD-r²SCAN": 0.11, "HISS": 0.11, "r²SCAN": 0.11}, "part_of_each_relaxation_energy_from_ions_beyond_the_cell_eV": 0.01, "states": [{"charge": 3, "net_spin_μB": 3, "structure_in_HSE06": "One W lies between the sites, with 4 Ga at 2.69 to 2.70 Å and 6 As at 2.80 Å.", "relaxation_energy_eV": {"HSE06": 0.16, "DD-r²SCAN": 0.15, "HISS": 0.18, "r²SCAN": 0.14}, "phonon_energy_meV": {"HSE06": 14, "DD-r²SCAN": 14, "HISS": 15, "r²SCAN": 14}, "Huang_Rhys_factor": {"HSE06": 11.0, "DD-r²SCAN": 10.0, "HISS": 11.0, "r²SCAN": 9.9}}, {"charge": 2, "net_spin_μB": 2, "structure_in_HSE06": "One W lies between the sites, with 4 Ga at 2.55 to 2.69 Å and 6 As at 2.78 to 2.85 Å.", "relaxation_energy_eV": {"HSE06": 0.16, "DD-r²SCAN": 0.16, "HISS": 0.18, "r²SCAN": 0.15}, "phonon_energy_meV": {"HSE06": 16, "DD-r²SCAN": 16, "HISS": 17, "r²SCAN": 15}, "Huang_Rhys_factor": {"HSE06": 9.7, "DD-r²SCAN": 9.6, "HISS": 9.8, "r²SCAN": 9.4}}], "electron_capture": {"reaction": "W_i(+3) + e⁻ → W_i(+2)", "centre": "attractive", "energy_released_eV": {"HSE06": 1.33, "DD-r²SCAN": 1.32, "HISS": 1.57, "r²SCAN": 1.11}, "barrier_rests_on_an_extended_curve_in": "HSE06, DD-r²SCAN, HISS and r²SCAN", "barrier_on_the_curves_eV": {"HSE06": 1.69, "DD-r²SCAN": 1.68, "HISS": 2.26, "r²SCAN": 1.22}, "Marcus's_barrier_eV": {"HSE06": 2.09, "DD-r²SCAN": 2.15, "HISS": "over 2.5", "r²SCAN": 1.57}, "emitted_light_eV": {"HSE06": 1.17, "DD-r²SCAN": 1.16, "HISS": 1.39, "r²SCAN": 0.95}, "its_width_at_0_K_eV": {"HSE06": 0.12, "DD-r²SCAN": 0.12, "HISS": 0.13, "r²SCAN": 0.12}, "doubts_on_the_cross_section": "In HSE06 the capture releases over three times its relaxation energy, where one vibration gives far too little, and other routes usually take over. An attractive centre often captures much faster through its hydrogen-like states.", "direct_multiphonon_cross_section_at_300_K_cm²": {"HSE06": "under 1e-24", "DD-r²SCAN": "under 1e-24", "HISS": "under 1e-24", "r²SCAN": "under 1e-24"}, "in_HSE06": {"coupling_eV_per_u½Å": 0.0094, "coupling_taken_at": "W_i(+2)", "Sommerfeld_factor_at_300_K": 8.8}}, "hole_capture": {"reaction": "W_i(+2) + h⁺ → W_i(+3)", "centre": "repulsive", "energy_released_eV": {"HSE06": 0.02, "DD-r²SCAN": 0.02, "HISS": 0.15, "r²SCAN": -0.15}, "barrier_on_the_curves_eV": {"HSE06": 0.03, "DD-r²SCAN": 0.03, "HISS": 0.0, "r²SCAN": 0.15}, "Marcus's_barrier_eV": {"HSE06": 0.03, "DD-r²SCAN": 0.03, "HISS": 0.0, "r²SCAN": 0.15}, "absorbed_light_that_frees_the_carrier_eV": {"HSE06": 0.18, "DD-r²SCAN": 0.19, "HISS": 0.33}, "doubts_on_the_cross_section": "With the coupling at W_i(+2) instead, HSE06 gives 6.8e-17 cm².", "direct_multiphonon_cross_section_at_300_K_cm²": {"HSE06": 1.6e-18, "DD-r²SCAN": 2e-18, "HISS": 1.2e-17}, "its_range_among_the_hybrids_in_decades": 0.9, "in_HSE06": {"coupling_eV_per_u½Å": 0.0034, "coupling_taken_at": "W_i(+3)", "Sommerfeld_factor_at_300_K": 0.019, "coefficient_at_300_K_cm³_per_s": 2.4e-11, "cross_section_cm²": {"150 K": 2.3e-19, "450 K": 3.1e-18}, "its_activation_energy_near_300_K_eV": 0.05}}, "agreement_between_methods": {"the_level_lies": {"in the gap's lower half": "HSE06, DD-r²SCAN and HISS", "outside the gap": "r²SCAN"}, "the_lower_barrier_on_the_curves_is": {"the hole's": "HSE06, DD-r²SCAN, HISS and r²SCAN"}, "the_electron's_capture_is": {"inverted": "HSE06, DD-r²SCAN, HISS and r²SCAN"}, "the_hole's_capture_is": {"not inverted": "HSE06, DD-r²SCAN, HISS and r²SCAN"}, "range_of_λ_among_the_hybrids_as_percent_of_its_mean": 11}, "atoms_in_HSE06": {"orbital_that_takes_the_carrier": "By Löwdin's projections at x = 0.5 and one k-point, which can make like atoms differ, it has 58% on W1 (mostly d), 7% on As5 (mostly p), 7% on As4 (mostly p) and 7% on As2 (mostly p), and 3% on the half of the atoms that is furthest from the defect.", "bonds_and_near_distances_that_change_most_Å_from_+3_to_+2": ["Ga4–W1 2.697 → 2.554", "Ga3–As5 2.526 → 2.463", "As2–Ga1 2.526 → 2.464", "As4–Ga2 2.526 → 2.464", "As5–W1 2.804 → 2.850", "As4–W1 2.803 → 2.850"], "columns": "atom | place at x = 0, in Å from the defect's middle | move to x = 1, in Å | moments at x = 0 and 1, in μB | Bader charges likewise", "nearest_atoms": ["W1 | 0.00 0.00 0.00 | -0.02 0.02 -0.02 | 1.98 1.34 | 0.80 0.63", "Ga1 | 1.55 1.56 1.55 | -0.03 0.04 -0.03 | 0.05 0.04 | 0.73 0.75", "Ga2 | 1.55 -1.55 -1.56 | -0.03 0.03 -0.04 | 0.05 0.04 | 0.73 0.74", "Ga3 | -1.56 -1.55 1.55 | -0.04 0.03 -0.03 | 0.05 0.04 | 0.73 0.75", "Ga4 | -1.56 1.56 -1.56 | 0.07 -0.07 0.06 | 0.05 0.02 | 0.73 0.72", "As1 | 2.80 0.00 0.00 | -0.04 0.00 0.00 | 0.09 0.08 | -0.84 -0.84", "As2 | 0.00 2.80 0.00 | 0.03 0.06 0.03 | 0.09 0.03 | -0.84 -0.85", "As3 | 0.00 0.00 2.80 | 0.00 0.00 -0.04 | 0.09 0.08 | -0.84 -0.84", "As4 | 0.00 0.00 -2.80 | 0.03 -0.03 -0.06 | 0.08 0.03 | -0.84 -0.85", "As5 | -2.80 0.00 0.00 | -0.06 -0.03 0.03 | 0.08 0.03 | -0.84 -0.85", "As6 | 0.00 -2.80 0.00 | 0.00 0.04 0.00 | 0.09 0.08 | -0.84 -0.84", "As7 | -2.93 2.93 -2.93 | 0.05 -0.05 0.05 | 0.01 0.00 | -0.74 -0.76"]}, "curves_in_HSE06": {"columns": "x | Q in u½Å | the cell's energy in eV above its own minimum, of W_i(+3) | of W_i(+2). Brackets mark a point that the curve leaves out, as one charge's electrons are changing their state there or before it, and a dash one that wasn't obtained.", "points": ["-5.12 | -12.11 | 2.609 | –", "-3.65 | -8.64 | 1.384 | –", "-2.25 | -5.33 | 0.566 | –", "-1.00 | -2.38 | 0.123 | (0.328)", "0.00 | 0.00 | 0.000 | 0.149", "0.25 | 0.59 | 0.009 | 0.087", "0.50 | 1.18 | 0.035 | 0.040", "0.75 | 1.78 | 0.081 | 0.010", "1.00 | 2.37 | 0.148 | 0.000", "1.92 | 4.55 | 0.601 | 0.168", "2.71 | 6.41 | (1.158) | 0.640", "3.44 | 8.13 | – | 1.439", "4.14 | 9.80 | – | 2.644"]}, "host_crystal": {"primitive_cell_Å": ["2.8340 -2.8341 0.0000", "-2.8340 0.0000 -2.8340", "2.8340 2.8341 0.0000"], "supercell_matrix": [[3, 6, 3], [3, 0, 3], [3, 0, -3]], "nearest_image_Å": 17, "means_over_directions_in_r²SCAN": {"optical_permittivity": 11.67, "static_permittivity": 13.6, "mean_longitudinal_optical_phonon_meV": 36}, "masses_of_one_band_and_valley_in_HSE06": {"electron": {"density_of_states": 0.061, "harmonic_mean": 0.061}, "hole": {"density_of_states": 0.58, "harmonic_mean": 0.13}}}, "notes_on_the_results": {"notes_with_values_in_HSE06_unless_they_name_another_method": ["In r²SCAN the level lies outside the gap, so one of the two charges would give up its carrier to a band.", "In this host bonds that should be equal can come out slightly unequal. "]}, "run_times": ["HSE06 relaxation and search for lower electronic states in our DFT code, 3 runs (217 atoms): 38 to 75 s each on one H100.", "HSE06 in our DFT code: both charges' relaxations, the points of both curves, and the searches for lower electronic states (217 atoms): 433 s on one H100.", "HSE06 relaxation of the perfect supercell, and band edges in the primitive cell, in our DFT code (216 atoms): 11 s on one H200.", "HSE06 electron–phonon couplings with the band edges in our DFT code (217 atoms): 291 s on one H100.", "DD-r²SCAN in our DFT code: both charges' relaxations, the points of both curves, and the searches for lower electronic states (217 atoms): 540 s on one H100.", "DD-r²SCAN relaxation of the perfect supercell, and band edges in the primitive cell, in our DFT code (216 atoms): 17 s on one H100.", "HISS in our DFT code: both charges' relaxations, the points of both curves, and the searches for lower electronic states (217 atoms): 470 s on one H100.", "HISS relaxation of the perfect supercell, and band edges in the primitive cell, in our DFT code (216 atoms): 22 s on one H200.", "r²SCAN in our DFT code: both charges' relaxations, the points of both curves, and the searches for lower electronic states (217 atoms): 3,524 s on 32 vCPUs (Intel Xeon 6975P-C).", "r²SCAN relaxation of the perfect supercell, and band edges in the primitive cell, in our DFT code (216 atoms): 34 s on 32 vCPUs (AMD EPYC)."]}